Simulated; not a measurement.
{"formula": "BaPd2InSn", "space_group": "P4/nmm", "property": "relaxed structure and formation energy", "method": {"name": "r²SCAN", "program": "dft", "known_error": "On alloys and other crystals with few anions or none in our tests, it missed measured formation enthalpies by 0.05 eV per atom and volumes by 1.5% on average. Its competing phases and elements may have used any of our builds. Put on one zero, their energies agreed within 0.13 meV per atom in nine of ten, but about one magnetic run in fifty ended in another state."}, "notes": ["A learned potential took the relaxation's first steps, and DFT finished it. No distortion of lower symmetry was looked for, except any that an order of spins or orbitals brings, so the crystal may be unstable against one.", "The values with spin–orbit coupling rest on a further run, with no atom moved. All the others leave it out.", "The hull is built from a list of measured and predicted phases of these elements, in the same method. Most of those were relaxed by a learned potential and then loosely by DFT, which in a few left the potential's cell as it was.", "In our tests the cohesive energies of 22 transition metals missed by 0.4 eV per atom on average, and a compound carries its elements' errors in proportion.", "The states at the Fermi level are averaged over about 0.1 eV.", "A label such as Pd1 counts that element's sites, in the structure's order.", "r²SCAN puts grey tin, the reference for Sn, about 0.1 eV per atom too far below white tin, the metal (against the real difference in Mehl et al., arXiv:2010.07168). So a metal's formation energy can be about 0.1 eV too high for each Sn atom, as our fit to measured intermetallics also finds, with a wide scatter. That changes its energy above the hull only where elemental Sn is a competing phase."], "values": {"formation_energy_eV_per_atom": -0.699, "energy_above_hull_meV_per_atom": 31, "cohesive_energy_eV_per_atom": 3.88, "band_gap_eV": 0.0, "states_at_fermi_level_per_eV_per_atom": 0.44, "unenhanced_sommerfeld_coefficient_mJ_per_K2_per_mol_of_atoms": 1.05, "density_g_per_cm3": 7.86, "volume_Å3_per_atom": 24.66, "magnetic_order": "none", "formation_energy_with_spin_orbit_eV_per_atom": -0.697, "band_gap_with_spin_orbit_eV": 0.0, "states_at_fermi_level_with_spin_orbit_per_eV_per_atom": 0.45, "dimensions_of_bonding": 3, "is_polar": false, "nearest_neighbours_Å": {"Pd–In": 2.71, "Pd–Sn": 2.74, "Ba–Pd": 3.51}, "neighbours": {"Ba": "8 Pd (4 at 3.51 and 4 at 3.70 Å), 5 In (4 at 3.65 and 1 at 3.81 Å) and 4 Sn at 3.66 Å", "Pd1": "4 In at 2.71 Å, 4 Pd at 3.41 Å and 4 Ba at 3.51 Å", "Pd2": "4 Sn at 2.74 Å, 1 In at 2.75 Å and 4 Ba at 3.70 Å", "In": "5 Pd (4 at 2.71 and 1 at 2.75 Å) and 5 Ba (4 at 3.65 and 1 at 3.81 Å)", "Sn": "4 Pd at 2.74 Å, 4 Sn at 3.41 Å and 4 Ba at 3.66 Å"}, "lowest_mixture_of_other_formulas": [{"formula": "BaPdSn", "space_group": "P2_1/c", "share_of_atoms": 0.36, "formation_energy_eV_per_atom": -0.83, "structure_is_from": "OQMD"}, {"formula": "BaPd3In2", "space_group": "P6mm", "share_of_atoms": 0.24, "formation_energy_eV_per_atom": -0.707, "structure_is_from": "our own calculations"}, {"formula": "Pd2In3", "space_group": "P-3m1", "share_of_atoms": 0.2, "formation_energy_eV_per_atom": -0.556, "structure_is_from": "the Materials Project"}, {"formula": "BaPd2Sn2", "space_group": "P2_1/m", "share_of_atoms": 0.2, "formation_energy_eV_per_atom": -0.752, "structure_is_from": "OQMD"}], "energy_above_that_mixture_meV_per_atom": 31}, "structure": {"origin_choice": 2, "cell": {"a": 4.818, "c": 10.622}, "sites": [["Ba", "2c", 0.25, 0.25, 0.241], ["Pd", "2a", 0.75, 0.25, 0], ["Pd", "2c", 0.25, 0.25, 0.6236], ["In", "2c", 0.25, 0.25, 0.8826], ["Sn", "2b", 0.75, 0.25, 0.5]], "relaxed_in": "r²SCAN", "before_relaxation": {"source": "a calculated one from the Open Quantum Materials Database", "space_group": "P4/nmm", "origin_choice": 2, "cell": {"a": 4.822, "c": 10.79}, "sites": [["Ba", "2c", 0.25, 0.25, 0.2419], ["Pd", "2a", 0.75, 0.25, 0], ["Pd", "2c", 0.25, 0.25, 0.6248], ["In", "2c", 0.25, 0.25, 0.8809], ["Sn", "2b", 0.75, 0.25, 0.5]]}}, "notes_on_the_results": {"notes": ["The formation energy is relative to bcc Ba, fcc Pd (ferromagnetic in r²SCAN, unlike the real metal; the moments lower that metal by about 10 meV per Pd atom), tetragonal In and grey Sn.", "Another structure of this formula, one from OQMD in space group P4/nmm too but with its atoms arranged differently, lies 23 meV per atom below the crystal. That structure has a formation energy of −0.722 eV per atom and 24.7 Å³ per atom, and is listed with 10 atoms in its primitive cell. On its own mesh of k-points, that structure's gap is zero in r²SCAN.", "No lower state came from starting with parallel or opposed spins."]}, "run_times": {"relaxation_and_ground_state": ["The learned potential PET-MAD, first guess at the structure, which DFT may not use (10 atoms): 16 s on 4 vCPUs (AMD EPYC).", "r²SCAN single point, 9 runs: from 8 s (10 atoms, 128 k-points, light settings) to 32 s (10 atoms, 128 k-points, spin-polarised, light settings) on 4 vCPUs (AMD EPYC), summing to 2.8 min.", "r²SCAN single point, 2 runs (20 atoms, 64 k-points, spin-polarised, light settings): 17 to 24 s each on 16 vCPUs (AMD EPYC).", "r²SCAN relaxation, 2 runs (10 atoms, 5 steps): 10 s (192 k-points) and 15 s (384 k-points) on 16 vCPUs (AMD EPYC).", "r²SCAN single point with band energies (10 atoms, 192 k-points, bands at 93 k-points): 11 s on 16 vCPUs (AMD EPYC).", "r²SCAN single point with density of states (10 atoms, 72 k-points, 576-point k-mesh for the density of states): 21 s on 4 vCPUs (AMD EPYC).", "r²SCAN+SOC single point with density of states (10 atoms, 72 k-points, 576-point k-mesh for the density of states): 23 s on 16 vCPUs (AMD EPYC).", "Together these used 40 vCPU-minutes."]}}